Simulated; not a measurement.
{"formula": "SrNbO2N", "space_group": "Ima2", "property": "electronic permittivity and Born charges", "method": {"name": "HSE06 perturbation theory, with the ions held, on the structure from r²SCAN", "program": "dft", "known_error": "In our tests of HSE06 on 19 crystals without moments, the electronic permittivity was typically 2% from the measured one, and at worst 35% too low."}, "notes": ["The indices and the reflectance, at normal incidence, hold well below the gap and above the vibrations, and the polarisability is by Clausius and Mossotti's relation. A single permittivity is a mean over directions, and the single index and the reflectance follow from the mean electronic permittivity. The principal indices are listed lowest first, and the birefringence is their spread.", "Tensors have x along a and y in the plane of a and b, and a Born tensor is that of the atom at its site's listed position, with a row for each direction of the field. An element's sites are numbered in the structure's order."], "caution": "Some of these results are doubtful; see the notes after them.", "values": {"electronic_permittivity": 7.11, "refractive_index": 2.67, "principal_refractive_indices": [2.273, 2.573, 3.091], "birefringence": 0.818, "reflectance_below_the_gap": 0.207, "electronic_polarisability_Å3_per_formula_unit": 10.6, "electronic_permittivity_tensor": [[9.55, 0, 0], [0, 6.62, 0], [0, 0, 5.17]], "born_charges_e": [{"site": "Sr", "mean": 2.46, "tensor": [[2.33, 0, 0], [0, 2.46, 0.08], [0, -0.04, 2.58]]}, {"site": "Nb", "mean": 8.91, "tensor": [[11.52, 0, 0], [0, 8.62, -0.51], [0, 0.48, 6.61]]}, {"site": "O1", "mean": -3.29, "tensor": [[-3.56, 1.06, 0], [2.01, -4.4, 0], [0, 0, -1.92]]}, {"site": "O2", "mean": -3.21, "tensor": [[-2.06, 0, 0], [0, -2.23, 1.45], [0, 0.54, -5.33]]}, {"site": "N", "mean": -4.87, "tensor": [[-8.23, 4.99, 0], [2.56, -4.46, 0], [0, 0, -1.94]]}]}, "structure": {"cell": {"a": 5.705, "b": 5.731, "c": 8.059}, "sites": [["Sr", "4b", 0.25, 0.2464, 0], ["Nb", "4b", 0.25, 0.7353, 0.2469], ["O", "4a", 0, 0, 0.1993], ["O", "4b", 0.25, 0.6947, 0.9823], ["N", "4a", 0, 0, 0.7576]], "relaxed_in": "r²SCAN", "starting_structure": "a calculated one from the Open Quantum Materials Database"}, "ground_state": {"method": "r²SCAN", "program": "dft", "energy_above_hull_meV_per_atom": 10, "magnetic_order": "none"}, "notes_on_the_results": {"notes": ["Where the gap without exact exchange is narrow or closed, as it is here, HSE06's electronic permittivity can be far off.", "The structure's stability wasn't tested in HSE06. In r²SCAN a vibration at Γ is imaginary, at 244i cm⁻¹.", "The remaining notes are on the crystal's structure and ground state.", "The crystal's relaxation began in space group C2 with 10 atoms in the primitive cell, and ended within 0.03 Å of the higher symmetry of space group Ima2.", "The crystal lies 10 meV per atom above another structure of this formula, one from OQMD in space group Ima2 too but with its atoms arranged differently.", "At its size, the gap in r²SCAN is typically 20 to 40% too narrow, by our tests, and can be under half the real one."]}, "run_times": {"this_property": ["HSE06 single point (10 atoms, 4×4×4 k-mesh): 11 s on 16 vCPUs (AMD EPYC).", "HSE06 DFPT permittivity and Born charges with their ground state (10 atoms, 4×4×4 k-mesh, 1,200-point k-mesh for the field's response in a reduced basis, 2,016-point k-mesh for the sum of the electric susceptibility, 3×3×3 k-mesh for the exact exchange in that response): 14 min on 32 vCPUs (Intel Xeon).", "Together these used 7.7 vCPU-hours."]}}